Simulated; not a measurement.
{"formula": "Tb3Cu4Ge4", "space_group": "Immm", "property": "Bader charges", "method": {"name": "r²SCAN, with Bader's analysis of the density", "program": "our DFT code", "known_error": "In our tests on ten compounds of lanthanides with 4f in the core, our DFT code's charge on the lanthanide was 0.03 to 0.08 e higher than VASP's, and no other element's differed by more."}, "notes": ["Sites are numbered by element in the order of the structure's list, and are given only where an element's atoms differ by 0.05 e or more.", "A Bader charge is not an oxidation state: in a salt it's usually smaller, and in an alloy it also counts how the atoms share the space.", "Our own script averages the atoms' charges, and gives any maximum of the density on a bond between two like atoms of a non-metal or metalloid to those atoms.", "Electrons between the atoms, as in an electride, count as an atom's unless the density has a maximum there.", "The remaining notes are on the crystal's structure and ground state.", "Tb is calculated as trivalent, with its 4f electrons held in the core, so their moment and levels are left out. Its PAW file is pslibrary's, regenerated with an added f projector that was set by agreement with VASP."], "structure": {"cell": {"a": 4.191, "b": 6.619, "c": 13.901}, "sites": [["Tb", "2a", 0, 0, 0], ["Tb", "4j", 0.5, 0, 0.3689], ["Cu", "8l", 0, 0.3117, 0.3317], ["Ge", "4h", 0, 0.1905, 0.5], ["Ge", "4i", 0, 0, 0.2166]], "relaxed_in": "r²SCAN", "starting_structure": "a measured one from the Crystallography Open Database"}, "values": {"mean_charges_e": {"Tb": 1.55, "Cu": -0.23, "Ge": -0.93}, "charges_of_unlike_sites_e": {"Ge1": -1.1, "Ge2": -0.77}, "mean_basin_volumes_Å3": {"Tb": 16.7, "Cu": 14.5, "Ge": 21.2}}, "ground_state": {"method": "r²SCAN", "program": "our DFT code", "energy_above_hull_meV_per_atom": 0, "magnetic_order_without_4f_moments": "none"}, "run_times": {"this_property": ["Our DFT code, r²SCAN single point with Bader charges (11 atoms, 480 k-points): 60 s on 4 vCPUs (AMD EPYC)."]}}